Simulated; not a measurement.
{"conductor": "Ru (hcp)", "boundary": "(10-13)[1-210] symmetric tilt boundary", "disorientation_deg": 62, "guest": "Mo", "series": ["The resistance that guests add to the (10-13)[1-210] symmetric tilt boundary of Ru (hcp)", "The resistance that Mo adds to conductors' grain boundaries"], "method": "Landauer transmission at zero bias between two semi-infinite perfect crystals, from plane-wave PAW DFT in our DFT code, in r²SCAN, PBEsol and LAK (the meta-GGA of Lebeda, Aschebrock and Kümmel), all on one structure. The junction's potential comes from a slab of 78 atoms, with about 15 Å or more of each crystal, k-points that span 38 Å or more, a Gaussian smearing of 0.1 eV and no search for lower electronic states. Each crystal's potential comes from a bulk run of its own. The plane waves fade out smoothly around 450 eV in r²SCAN, 360 eV in PBEsol and 570 eV in LAK. The conductance per area, G, is averaged over the electrons' energies at 300 K, with the atoms at rest, and is summed over 1,318 inequivalent k-points in r²SCAN, which the program refined. With G₁ and G₂ the perfect crystals' ballistic conductances, the specific resistance is 1/G − (1/G₁ + 1/G₂)/2, a formula that takes the arriving electrons' directions to be randomised. 1 fΩ m² is 10⁻¹⁵ Ω m². Those sizes and methods are of the cell with 4.5 guests per nm². The clean boundary has the same cutoffs, in its own repeat.", "structure_found_by": "The clean boundary is flat, ordered and at 0 K. 1,768 trials on interatomic potentials, ranked by the learned potential PET-MAD, proposed its forms. r²SCAN relaxed the best in a periodic bicrystal, whose boundaries are about 13 Å apart, and this is the lowest that ended soundly, or the simplest that ties with it. It was then set between two perfect crystals at r²SCAN's lattice, which were held at the offset of that bicrystal's grains, and r²SCAN relaxed the 18 Å between them again, in a slab with about 7 Å or more of each. At 1.5 guests per nm², a learned potential proposed the guest's sites, r²SCAN relaxed 7 of them, and the lowest sound one was taken. Each denser cell starts from that site in a smaller repeat, with no new search, so it needn't be the lowest form at its coverage, and whether it would form wasn't calculated. Every cell was relaxed as a bicrystal with guests at one of its two boundaries, whose grains could part and slide, and then between perfect crystals as the clean one was. The guests are an ordered array, and not a random one. The dilute guest had no moment over 0.1 μB, so no cell has spin.", "tests": "On 15 ordered grain boundaries in 11 conductors, 25 Å of each crystal in the slab changed the resistance by at most 0.5%. Relaxing a region about 10 Å thicker around each of those boundaries changed its resistance by at most 2%. As a second code, SIESTA with TBtrans repeated 200 of our smaller ordered boundaries in PBEsol, on the same structures and by the same formula. Of those, 95 had a guest, and 183 were drawn at random. It gave no result on 2 more. Our DFT code's whole resistance differed from SIESTA's by a median 1.3%, and by at most 20%. In seven null tests, in which the guest was the host's own atom in a shaken supercell, the resistance came within 1.5% of the clean boundary's, and our margin for a real change is twice that. Without the refined run, what the guests add in the main method moved by a median 0.2% of the clean boundary's resistance, and by at most 3%, in 51 cells of 19 cases. A null test at copper's coherent twin was then 3.6% off, so without that run the margin is 7% at a boundary that reflects under a tenth.", "lab_check": "We found no usable measurement of what a known amount of an impurity adds to a boundary's resistance. On elemental metals' clean boundaries this method missed its lab check, as in earlier studies, since real polycrystals resisted up to several times as much.", "the_dilute_site": {"about": "In r²SCAN, PBEsol and RPBE, on r²SCAN's structures, scaled to each method's lattice, at a fixed length and at 0 K. A negative energy favours the boundary over the guest's lowest site in the bulk. In 20 tests, twice the area moved such an energy by about 0.04 eV on average (3 to 6% of the mean size), and by 0.2 eV at most. The lab check above isn't of these energies.", "sort": "in place of Ru", "distance_from_the_boundary's_plane_A": 0.0, "segregation_energy_eV": {"r²SCAN": -0.27, "PBEsol": -0.28, "RPBE": -0.23}}, "by_coverage": [{"guests_per_nm2": 1.5, "guests'_spacing_along_their_rows_and_between_those_A": [8.1, 8.2], "doubts": ["Some of these results are doubtful; see the notes after them."], "results": {"r²SCAN": {"specific_resistance_fOhm_m2": 0.349, "conductance_per_fOhm_m2": 1.092, "perfect_crystal's_ballistic_conductance_per_fOhm_m2": 1.76, "percent_of_channels_reflected": 38.1, "program's_estimate_of_the_k_sum's_error_in_the_conductance_percent": 0.8}, "PBEsol": {"specific_resistance_fOhm_m2": 0.349, "conductance_per_fOhm_m2": 1.087, "perfect_crystal's_ballistic_conductance_per_fOhm_m2": 1.75, "percent_of_channels_reflected": 37.9, "program's_estimate_of_the_k_sum's_error_in_the_conductance_percent": 0.7}, "LAK": {"specific_resistance_fOhm_m2": 0.351, "conductance_per_fOhm_m2": 1.093, "perfect_crystal's_ballistic_conductance_per_fOhm_m2": 1.77, "percent_of_channels_reflected": 38.4, "program's_estimate_of_the_k_sum's_error_in_the_conductance_percent": 0.8}}, "clean_boundary's_specific_resistance_fOhm_m2": {"r²SCAN": 0.319, "PBEsol": 0.32, "LAK": 0.319}, "added_resistance_fOhm_m2": {"r²SCAN": 0.031, "PBEsol": 0.029, "LAK": 0.033}, "added_as_percent_of_the_clean": {"r²SCAN": 10, "PBEsol": 9, "LAK": 10}, "agreement": "All 3 methods with a value have it raise the resistance, by 9% to 10%.", "in_r²SCAN": {"guest's_neighbours_within_1.25_times_its_shortest_bonds_A": {"Ru": [2.72, 2.72, 2.73, 2.73, 2.73, 2.73, 2.75, 2.75, 2.75, 2.75, 2.75, 2.75]}, "widening_over_the_clean_boundary_A": 0.01, "grains'_slide_from_the_start_A": 0.0, "largest_change_in_a_distance_under_3.5_A_from_the_start_A": 0.01, "guest's_Bader_charge_e": 0.84}, "notes_on_the_results": {"doubts": ["In r²SCAN and PBEsol and LAK this cell or the clean one lacks the second, refined self-consistent run, so their difference is less sure.", "In the transmission's longer slab r²SCAN leaves a force of 0.16 eV/Å on a relaxed atom."]}}, {"guests_per_nm2": 2.25, "guests'_spacing_along_their_rows_and_between_those_A": [5.4, 8.2], "doubts": ["Some of these results are doubtful; see the notes after them."], "results": {"r²SCAN": {"specific_resistance_fOhm_m2": 0.368, "conductance_per_fOhm_m2": 1.067, "perfect_crystal's_ballistic_conductance_per_fOhm_m2": 1.76, "percent_of_channels_reflected": 39.3, "program's_estimate_of_the_k_sum's_error_in_the_conductance_percent": 0.8}, "PBEsol": {"specific_resistance_fOhm_m2": 0.368, "conductance_per_fOhm_m2": 1.064, "perfect_crystal's_ballistic_conductance_per_fOhm_m2": 1.75, "percent_of_channels_reflected": 39.1, "program's_estimate_of_the_k_sum's_error_in_the_conductance_percent": 0.8}, "LAK": {"specific_resistance_fOhm_m2": 0.37, "conductance_per_fOhm_m2": 1.067, "perfect_crystal's_ballistic_conductance_per_fOhm_m2": 1.76, "percent_of_channels_reflected": 39.5, "program's_estimate_of_the_k_sum's_error_in_the_conductance_percent": 0.8}}, "clean_boundary's_specific_resistance_fOhm_m2": {"r²SCAN": 0.319, "PBEsol": 0.32, "LAK": 0.319}, "added_resistance_fOhm_m2": {"r²SCAN": 0.049, "PBEsol": 0.048, "LAK": 0.052}, "added_as_percent_of_the_clean": {"r²SCAN": 15, "PBEsol": 15, "LAK": 16}, "agreement": "All 3 methods with a value have it raise the resistance, by 15% to 16%.", "in_r²SCAN": {"guest's_neighbours_within_1.25_times_its_shortest_bonds_A": {"Ru": [2.7, 2.7, 2.73, 2.73, 2.74, 2.74, 2.75, 2.75, 2.75, 2.75, 2.75, 2.75]}, "widening_over_the_clean_boundary_A": 0.02, "grains'_slide_from_the_start_A": 0.0, "largest_change_in_a_distance_under_3.5_A_from_the_start_A": 0.05, "guest's_Bader_charge_e": 0.85}, "notes_on_the_results": {"doubts": ["In r²SCAN and PBEsol and LAK this cell or the clean one lacks the second, refined self-consistent run, so their difference is less sure.", "In the transmission's longer slab r²SCAN leaves a force of 0.14 eV/Å on a relaxed atom."]}}, {"guests_per_nm2": 4.5, "guests'_spacing_along_their_rows_and_between_those_A": [2.7, 8.2], "doubts": ["Some of these results are doubtful; see the notes after them."], "results": {"r²SCAN": {"specific_resistance_fOhm_m2": 0.398, "conductance_per_fOhm_m2": 1.034, "perfect_crystal's_ballistic_conductance_per_fOhm_m2": 1.76, "percent_of_channels_reflected": 41.1, "program's_estimate_of_the_k_sum's_error_in_the_conductance_percent": 0.8}, "PBEsol": {"specific_resistance_fOhm_m2": 0.396, "conductance_per_fOhm_m2": 1.033, "perfect_crystal's_ballistic_conductance_per_fOhm_m2": 1.75, "percent_of_channels_reflected": 40.9, "program's_estimate_of_the_k_sum's_error_in_the_conductance_percent": 0.8}, "LAK": {"specific_resistance_fOhm_m2": 0.402, "conductance_per_fOhm_m2": 1.031, "perfect_crystal's_ballistic_conductance_per_fOhm_m2": 1.76, "percent_of_channels_reflected": 41.5, "program's_estimate_of_the_k_sum's_error_in_the_conductance_percent": 0.8}}, "clean_boundary's_specific_resistance_fOhm_m2": {"r²SCAN": 0.319, "PBEsol": 0.32, "LAK": 0.319}, "added_resistance_fOhm_m2": {"r²SCAN": 0.079, "PBEsol": 0.076, "LAK": 0.084}, "added_as_percent_of_the_clean": {"r²SCAN": 25, "PBEsol": 24, "LAK": 26}, "agreement": "All 3 methods with a value have it raise the resistance, by 24% to 26%.", "in_r²SCAN": {"guest's_neighbours_within_1.25_times_its_shortest_bonds_A": {"Mo": [2.7, 2.7], "Ru": [2.75, 2.75, 2.75, 2.75, 2.75, 2.75, 2.77, 2.77, 2.77, 2.77]}, "widening_over_the_clean_boundary_A": 0.04, "grains'_slide_from_the_start_A": 0.01, "largest_change_in_a_distance_under_3.5_A_from_the_start_A": 0.05, "guest's_Bader_charge_e": 0.7}, "notes_on_the_results": {"doubts": ["In r²SCAN and PBEsol and LAK this cell or the clean one lacks the second, refined self-consistent run, so their difference is less sure.", "In the transmission's longer slab r²SCAN leaves a force of 0.14 eV/Å on a relaxed atom."]}}], "the_boundary": {"about": "In r²SCAN, for the clean boundary in the periodic bicrystal. A bond joins atoms within 3.24 Å. An atom is disturbed if its neighbours lie, as a root mean square, over a tenth of the shortest bond from their places in either grain.", "lattice_constants_A": [2.704, 2.704, 4.262], "energy_J_m2": 0.772, "excess_volume_A3_per_A2": 0.11, "repeat's_area_A2": 22.2, "the_boundary's_plane_is": "a mirror", "disturbed_atoms_per_nm2": 18.0, "net_bonds_missing_per_nm2": 4.5, "shortest_distances_A": {"bicrystal": {"Ru–Ru": 2.51}, "bulk": {"Ru–Ru": 2.64}}}, "structure_at_4.5_guests_per_nm2": {"guest's_place_among_the_atoms_between_counted_from_0": 15, "repeat_in_the_plane_A": [[2.7041, 0.0, 0.0], [-1.3521, 8.2173, 0.0]], "lower_crystal": {"fills_the_heights_below_A": 4.31, "vectors_A": [[-2.7041, 0.0, 0.0], [1.3521, -8.2173, 0.0], [-1.3521, 2.0022, 1.2147]], "atoms_A": [["Ru", -0.676, 5.332, 6.233], ["Ru", 0.676, 4.894, 8.46]]}, "atoms_between_A": [["Ru", 0.676, 7.091, 4.819], ["Ru", 0.676, 3.322, 5.023], ["Ru", 0.676, 0.888, 6.029], ["Ru", -0.676, 5.323, 6.233], ["Ru", 2.028, 2.89, 7.249], ["Ru", 0.676, 7.339, 7.433], ["Ru", 0.676, 4.885, 8.46], ["Ru", 0.676, 1.11, 8.66], ["Ru", -0.676, 6.875, 9.642], ["Ru", 2.028, 3.117, 9.913], ["Ru", 2.028, 0.677, 10.859], ["Ru", 0.676, 5.128, 11.147], ["Ru", 0.676, 2.702, 12.14], ["Ru", -0.676, 7.151, 12.239], ["Ru", 2.028, 0.89, 13.499], ["Mo", -0.676, 4.705, 13.499], ["Ru", -0.676, 7.151, 14.76], ["Ru", 0.676, 2.702, 14.858], ["Ru", 0.676, 5.128, 15.851], ["Ru", 2.028, 0.677, 16.139], ["Ru", 2.028, 3.117, 17.085], ["Ru", -0.676, 6.875, 17.357], ["Ru", 0.676, 1.111, 18.339], ["Ru", 0.676, 4.885, 18.539], ["Ru", 0.676, 7.339, 19.566], ["Ru", 2.028, 2.89, 19.75], ["Ru", -0.676, 5.324, 20.766], ["Ru", 0.676, 0.888, 20.97], ["Ru", 0.676, 3.322, 21.976], ["Ru", 0.676, 7.091, 22.18]], "upper_crystal": {"fills_the_heights_above_A": 22.689, "vectors_A": [[2.7041, 0.0, 0.0], [-1.3521, 8.2173, 0.0], [1.3521, -2.0022, 1.2147]], "atoms_A": [["Ru", 2.028, 2.892, 19.753], ["Ru", 0.676, 3.33, 21.98]]}}, "run_times": ["r²SCAN relaxation between two leads, in our DFT code (54 atoms): 9 s on one H200.", "r²SCAN relaxation of a bicrystal and its third vector, in our DFT code, 4 runs (88 to 132 atoms): 27 to 145 s each on 32 vCPUs (AMD EPYC).", "r²SCAN relaxation between two leads, in our DFT code, 3 runs (54 to 162 atoms): 105 to 477 s each on 32 vCPUs (AMD EPYC 9755, Intel Xeon).", "r²SCAN transmission in our DFT code, 4 runs (78 to 234 atoms): 558 to 4,343 s each on 32 vCPUs (AMD EPYC, AMD EPYC 9755, Intel Xeon).", "PBEsol transmission in our DFT code, 3 runs (78 to 234 atoms): 2,709 to 4,660 s each on 32 vCPUs (AMD EPYC 9755, Intel Xeon).", "LAK transmission in our DFT code, in which at least one calculation stopped for want of memory (234 atoms): 975 s on 32 vCPUs (AMD EPYC 9755).", "LAK transmission in our DFT code (234 atoms): 219 s on one H100.", "PBEsol transmission in our DFT code (78 atoms): 48 s on one H100.", "LAK transmission in our DFT code, 3 runs (78 to 156 atoms): 797 to 2,294 s each on 32 vCPUs (AMD EPYC, AMD EPYC 9755).", "r²SCAN relaxation of a bicrystal and its third vector, in our DFT code, 2 runs (44 atoms): 54 to 133 s each on 16 vCPUs (AMD EPYC 9755, Intel Xeon)."]}